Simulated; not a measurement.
{"material": "Fm-3m Au(111) on P6₃/mmc Zr(0001)", "family": "joints between two conductors", "design": {"substrate": "Zr", "film": "Au", "fit": 1}, "method": "One abrupt interface between two stoichiometric slabs in vacuum, at 0 K, with the film strained to the substrate. Indices are on the axes of each space group's standard setting. Each crystal was relaxed beforehand in r²SCAN+rVV10 in VASP. The learned potential PET-MAD ranked its faces and endings, and with D3 chose the arrangement, and but for magnetic metals and some other magnets set the film's thinning and inner displacements and each slab's far face, which DFT holds as they are. r²SCAN+rVV10 in our DFT code (PAW, 480 eV, dipole correction) relaxed up to 6 Å on each side of the interface, and the same atoms of each slab alone, for up to three pairs of endings. The values are those of the pair with the highest work of separation less the cost of its two cuts, which is the potential's less what the bare slabs gain in DFT.", "check_against_measurements": {"summary": "The works were compared with published values for 30 pairs. The 6 pairs of solid elements, whose values rest on estimated surface energies, were 0.27 J/m² off (root mean square), but the 24 of a metal on a carbide, nitride or boride, mostly measured as liquid drops and then raised by 28% (the median by which the solid metals' calculated surface energies exceed their liquids' measured surface tensions), were 1.3 J/m² too high on average, and their differences hardly beat predicting none (1.15 against 1.26 J/m²). The work functions of 41 faces, nearly all of elements, were 0.31 eV off, and 0.11 eV too low on average. Works between other compounds, and the distance, are unchecked. About a fifth of the library was added after this comparison: most of its magnets, ordered alloys and semimetals, every crystal of over 24 atoms, and those with Pr, Nd or a noble gas.", "properties": {"work of separation": {"bar": "missed, with an error in a change of 1.18 J/m², against a bar of 0.45 and 1.44 for predicting no change", "least_change_taken_as_resolved": "1.45 J/m²"}, "contact potential": {"bar": "missed, with an error in a change of 0.41 eV, against a bar of 0.30 and 0.82 for predicting no change", "least_change_taken_as_resolved": "0.45 eV"}}}, "warnings": ["Nothing tests how far the two crystals would react in time, or whether this interface could be grown. Other faces, endings or oxygen contents can give very different values."], "substrate": {"formula": "Zr", "space_group": "P6_3/mmc", "lattice_lengths_A": [3.236, 3.236, 5.14], "face": "(0001)", "cells_in_the_ending": 1, "outer_planes_before_relaxing": "Zr, Zr at 2.6 Å", "bare_work_function_eV": 4.39}, "film": {"formula": "Au", "space_group": "Fm-3m", "lattice_lengths_A": [4.112, 4.112, 4.112], "face": "(111)", "cells_in_the_ending": 1, "outer_planes_before_relaxing": "Au, Au at 2.4 Å", "note": "The lattice lengths are the unstrained crystal's, and the bare levels the strained film's.", "bare_work_function_eV": 5.25}, "fit": "9 cells of Au(111) on 7 of Zr(0001), with [1-10] along [5-4-10], in 63.5 Å² and 80 atoms; the film is strained by −1.8% and −1.8% in the plane and +2.5% along its normal", "values": {"work_of_separation_J_per_m2": 3.67, "shortest_distance_across_A": 2.73, "contact_potential_eV": 0.86}, "standard_errors": {}, "definitions": {"work_of_separation_J_per_m2": "The energy to part the interface into two relaxed slabs, with the film still strained.", "shortest_distance_across_A": "The shortest distance between an atom of the substrate and one of the film.", "contact_potential_eV": "The film's work function less the substrate's, on the bare faces that join."}, "search": ["the learned potential PET-MAD, with D3's dispersion, relaxed 32 placings, and has a work of separation of 3.70 J/m² for this one", "Zr ends, before relaxing and in one cell of its face, in Zr, Zr at 2.6 Å"], "other_endings": [], "bonding": "shortest distance across 2.73 Å (Au–Zr, the film's atom first); contacts within 1.17 times their covalent radii and 0.7 Å of both atoms' shortest: Au–Zr 29.9 per nm² at 2.73–3.21 Å", "structure": {"cell_A": [[-1.618, 8.408, 0.0], [-6.473, -5.605, 0.0], [0.0, 0.0, 35.84]], "symbols": "Zr Zr Zr Zr Zr Zr Zr Zr Zr Zr Zr Zr Zr Zr Zr Zr Zr Zr Zr Zr Zr Zr Zr Zr Zr Zr Zr Zr Zr Zr Zr Zr Zr Zr Zr Au Au Au Au Au Au Au Au Au Au Au Au Au Au Au Au Au Au Au Au Au Au Au Au Au Au Au Au Au Au Au Au Au Au Au Au Au Au Au Au Au Au Au Au Au", "substrate_atoms": 35, "positions_from_the_learned_potential_A": [[-3.25, -1.87, 6.69], [-4.85, -0.94, 9.12], [-3.24, -1.87, 11.72], [-4.86, -0.94, 14.26], [-3.32, -1.89, 16.79], [-4.87, 0.93, 6.69], [-6.47, 1.87, 9.12], [-4.85, 0.93, 11.72], [-6.49, 1.82, 14.29], [-4.8, 0.88, 16.78], [-1.63, 0.93, 6.69], [-3.24, 1.87, 9.12], [-1.62, 0.93, 11.72], [-3.24, 1.91, 14.32], [-1.54, 1.01, 16.78], [-3.25, 3.74, 6.69], [-4.85, 4.67, 9.12], [-3.24, 3.74, 11.72], [-4.81, 4.64, 14.32], [-3.23, 3.71, 16.95], [-6.48, 3.74, 6.69], [-6.47, -3.74, 9.12], [-6.47, 3.74, 11.72], [-6.43, -3.73, 14.29], [-6.44, 3.63, 16.77], [-6.48, -1.87, 6.69], [-1.62, 4.67, 9.12], [-6.47, -1.87, 11.72], [-1.66, 4.65, 14.33], [-6.45, -1.79, 16.79], [-1.63, 6.54, 6.69], [-1.62, -0.94, 9.12], [-1.62, 6.54, 11.72], [-1.65, -0.9, 14.29], [-1.74, 6.57, 16.78], [-3.79, -2.14, 29.15], [-4.33, -3.7, 26.65], [-4.33, 5.03, 24.21], [-3.78, -2.12, 21.72], [-4.27, -3.53, 19.18], [-4.33, 0.67, 29.15], [-4.87, -0.89, 26.65], [-3.25, -0.58, 24.21], [-4.35, 0.66, 21.72], [-4.85, -0.89, 19.11], [-4.87, 3.47, 29.15], [-5.41, 1.91, 26.65], [-3.79, 2.22, 24.21], [-4.93, 3.47, 21.84], [-5.46, 2.1, 19.2], [-1.64, -0.27, 29.15], [-2.18, -1.83, 26.65], [-2.18, 6.9, 24.21], [-1.63, -0.26, 21.67], [-3.59, 6.56, 19.21], [-2.18, 2.54, 29.15], [-2.72, 0.98, 26.65], [-1.1, 1.29, 24.21], [-2.15, 2.49, 21.84], [-2.89, 0.97, 19.19], [-2.71, 5.34, 29.15], [-3.25, 3.78, 26.65], [-1.64, 4.09, 24.21], [-2.68, 5.39, 21.85], [-3.26, 3.81, 19.66], [-5.95, -4.0, 29.15], [-0.02, 0.04, 26.65], [-6.49, 3.16, 24.21], [-5.94, -4.01, 21.67], [-6.48, -5.57, 19.05], [-6.49, -1.2, 29.15], [-0.56, 2.84, 26.65], [-5.41, -2.45, 24.21], [-6.47, -1.22, 21.72], [-0.69, 2.69, 19.21], [-7.03, 1.6, 29.15], [-1.1, 5.65, 26.65], [-5.95, 0.36, 24.21], [-7.03, 1.6, 21.67], [-7.44, -0.11, 19.19]], "relaxed_positions_A": [[-3.25, -1.87, 6.69], [-4.85, -0.94, 9.12], [-3.24, -1.87, 11.72], [-4.84, -0.95, 14.27], [-3.28, -1.86, 16.81], [-4.87, 0.93, 6.69], [-6.47, 1.87, 9.12], [-4.85, 0.93, 11.72], [-6.5, 1.82, 14.3], [-4.83, 0.88, 16.8], [-1.63, 0.93, 6.69], [-3.24, 1.87, 9.12], [-1.62, 0.93, 11.72], [-3.23, 1.92, 14.35], [-1.55, 0.97, 16.81], [-3.25, 3.74, 6.69], [-4.85, 4.67, 9.12], [-3.24, 3.74, 11.72], [-4.79, 4.65, 14.35], [-3.21, 3.69, 16.96], [-6.48, 3.74, 6.69], [-6.47, -3.74, 9.12], [-6.47, 3.74, 11.72], [-6.44, -3.74, 14.3], [-6.44, 3.66, 16.78], [-6.48, -1.87, 6.69], [-1.62, 4.67, 9.12], [-6.47, -1.87, 11.72], [-1.66, 4.65, 14.34], [-6.43, -1.83, 16.79], [-1.63, 6.54, 6.69], [-1.62, -0.94, 9.12], [-1.62, 6.54, 11.72], [-1.64, -0.9, 14.31], [-1.7, 6.56, 16.8], [-3.8, -2.21, 29.14], [-4.34, -3.77, 26.64], [-4.34, 4.95, 24.2], [-3.78, -2.14, 21.73], [-4.27, -3.49, 19.19], [-4.34, 0.59, 29.14], [-4.88, -0.97, 26.64], [-3.26, -0.65, 24.2], [-4.35, 0.61, 21.74], [-4.92, -0.87, 19.14], [-4.88, 3.39, 29.14], [-5.42, 1.83, 26.64], [-3.8, 2.15, 24.2], [-4.92, 3.44, 21.86], [-5.41, 2.14, 19.22], [-1.64, -0.34, 29.14], [-2.18, -1.9, 26.64], [-2.18, 6.82, 24.2], [-1.61, -0.28, 21.7], [-3.62, 6.62, 19.27], [-2.18, 2.46, 29.14], [-2.72, 0.9, 26.64], [-1.1, 1.21, 24.2], [-2.16, 2.46, 21.85], [-2.9, 0.95, 19.24], [-2.72, 5.26, 29.14], [-3.26, 3.7, 26.64], [-1.64, 4.02, 24.2], [-2.68, 5.36, 21.89], [-3.26, 3.86, 19.68], [-5.95, -4.08, 29.14], [-0.02, -0.03, 26.64], [-6.49, 3.08, 24.2], [-5.94, -4.04, 21.63], [-6.43, -5.56, 19.07], [-6.49, -1.28, 29.14], [-0.56, 2.77, 26.64], [-5.42, -2.52, 24.2], [-6.47, -1.27, 21.73], [-0.73, 2.68, 19.21], [-7.03, 1.53, 29.14], [-1.1, 5.57, 26.64], [-5.95, 0.28, 24.2], [-7.02, 1.57, 21.66], [-7.48, -0.08, 19.26]], "largest_force_eV_per_A": 0.016}, "run_times": ["structure search with the learned potential PET-MAD and D3 (80 atoms): 100 s on 16 vCPUs (AMD EPYC).", "r²SCAN+rVV10 relaxation of a slab in our DFT code, 3 runs (35 to 80 atoms): 41 to 106 s each on 16 vCPUs (AMD EPYC, Intel Xeon).", "r²SCAN+rVV10 single point of a slab in our DFT code, 3 runs (35 to 80 atoms): 64 to 188 s each on 16 vCPUs (Intel Xeon)."]}